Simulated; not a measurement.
{"step": "Ti(CH3)Cl3* + H* → TiCl3* + CH4*", "face": "Ti₅Si₃(0001)", "about": "Part of a network of reactions for the thermal atomic layer deposition of Ti5Si3 on itself. The slab was cut from the crystal at rev-vdW-DF2's lattice (a = 7.444, c = 5.105 Å), and is 7.7 Å thick, with its lowest 53% of atoms held and Si and Ti outermost. In rev-vdW-DF2 it had the lowest surface energy of 13 endings of 3 low-index faces that aren't polar, each in its smallest cell, at chemical potentials midway between those of the film's equilibria with its two neighbouring solids. It's a magnet in rev-vdW-DF2, with up to 0.3 μB on an atom, and the learned potentials that proposed its structures take no spin. In rev-vdW-DF2's tests of this slab with Cl, CO and an adatom, a finer k-mesh than the energies' moved an energy of adsorption by up to 0.005 eV (0.2%), and more held layers by 0.08 eV (3.8%), where the percentages are of those energies' mean size. The moments lie in the slab's held underside, and the calculated crystal has none. They vary by a few μB a cell with the method and the k-mesh, at little cost in energy. r²SCAN+rVV10 would make the clean slab a stronger magnet, and 10 meV an atom lower than without spin, but that state isn't used.", "method": "Plane-wave PAW DFT in our DFT code. rev-vdW-DF2 made the structures and vibrations, from starts that learned potentials proposed, and r²SCAN+rVV10, optB88-vdW and RPBE are single points on those structures. optB88-vdW is close kin to rev-vdW-DF2, so their agreement shows little, and RPBE has no dispersion, so it binds large fragments too weakly. A star marks what is adsorbed. Each fragment is alone in its cell on a clean face, where a film that grows is crowded and rough. Energies are electronic, with no zero-point energy unless they say so. The slab is Ti54Si36, with its lowest 48 atoms held, in a cell of 1.44 nm² by 27.5 Å, with a dipole correction. Its k-mesh is 2×2 shifted for structures and 3×3 shifted for energies, which are extrapolated from a Gaussian smearing of 0.2 eV. Each energy had a search for lower electronic states. rev-vdW-DF2's also tested for a magnet, and the other methods have spin only where it found one. Wavenumbers are with the slab held still, so by the reduced mass the stretch of a bond to one of its atoms is too low, by up to about half where that atom is much the lighter. Reactants and products are each at their lowest found, and apart, from runs that aren't among those timed here. For a metal complex that any cycle doses, a whole silane, H2, O2, O3 and N2O, that is only among the forms in which it lands from the gas. Atoms count as bonded within 1.22 times the sum of their covalent radii plus 0.1 Å, and hollows of different stacking aren't told apart.", "search": "The learned potential PET-MAD began 18 scans and 40 guesses with the bonds half made, and refined the lowest, which it also tried at 24 other places. Another learned potential climbed from 32 copies of the lowest tops. DFT tried 3 of the lowest paths, and a lower one may exist. Moves between sites and conformers are taken to be faster than the step. One calculator jumped between all these structures, which is the likely cause of any warning on its trajectory's energy.", "known_errors": ["Against 15 barriers of small molecules on Ru, Rh, Ir and NiAl, derived from measurements (three are those of functionals that match molecular beams, one of them RPBE), the mean absolute error was 0.41 eV (46% of the mean size) in rev-vdW-DF2, 0.50 (55%) in r²SCAN+rVV10, 0.35 (39%) in optB88-vdW and 0.16 (18%) in RPBE. On average rev-vdW-DF2 put the 7 from the gas 0.56 eV (77%) too low, the 5 splittings on the surface 0.29 eV (31%) too low and the 3 recombinations 0.28 eV (22%) too high. In rev-vdW-DF2, 29 differences between them of over 0.2 eV (0.87 on average) were 58% off, and 86% had the right sign. So rev-vdW-DF2 missed our pass mark (0.2 eV and 25%, with differences under 50% off and 85% right in sign). RPBE met it. Trends between faces are barely tested. No measured case had a halogen, a precursor or a large ligand, or was on Mo or a silicide.", "In all 26 whole reactions that were checked against tabulated enthalpies (of metal halides, carbonyls and RuO₄), all four methods put the way from the gaseous precursor to the film too far uphill, by a mean 1.6 to 1.9 eV a molecule (47% to 57% of the mean size). Their spread doesn't show this error, and how it's shared among the steps is unknown.", "A random 162 steps were searched again on PET-MAD alone, about three times as hard and from another seed. In rev-vdW-DF2 its top was over 0.1 eV lower (about 14% of a typical barrier) in 24, and that much higher in 11. Only 10 of the lower ones were converged saddles that lead to the products, and those were at most 0.5 eV lower.", "As a test of the program alone, VASP made r²SCAN+rVV10 single points on the same structures for 1099 steps of smaller fragments without spin. Its barriers differed from our DFT code's by a mean 0.004 eV (0.6% of their mean size), and by at most 0.03."], "outcome": "The top is a saddle that was converged on DFT's forces, with a negative curvature along its mode. DFT relaxations from its two sides gave the structures before and after it. Those could stop at 0.05 eV/Å, so either may be a shelf and no true minimum.", "top_above_the_reactants_eV": {"rev-vdW-DF2": 1.96, "r²SCAN+rVV10": 2.12, "optB88-vdW": 1.95, "RPBE": 2.09, "range": "0.17 eV, 8% of their mean size (0.17 eV without RPBE)"}, "reaction_energy_eV": {"rev-vdW-DF2": -0.1, "r²SCAN+rVV10": -0.05, "optB88-vdW": -0.09, "RPBE": -0.27, "range": "0.22 eV, 173% of their mean size (0.05 eV without RPBE)", "signs": "agree"}, "rates": {"about": "By transition-state theory, at kT/h over the highest in free energy of the top and the two sides, with no tunnelling, diffusion or count of equivalent paths. Where two fragments meet, a constant is per site, and is to be multiplied by both coverages. The adsorbate's atoms vibrate harmonically on a rigid slab, with imaginary modes and those under 50 cm⁻¹ raised to that, which understates the entropy of what is loosely bound.", "°C": [200, 300, 400], "forward": {"rev-vdW-DF2_zero_point_change_to_the_top_eV": -0.07, "rev-vdW-DF2_prefactor_over_the_top_at_300_°C_per_s": "6.1e+12", "log10_rate_constant_per_s": {"rev-vdW-DF2": [-7.4, -3.8, -1.3], "r²SCAN+rVV10": [-9.1, -5.2, -2.5], "optB88-vdW": [-7.3, -3.7, -1.2], "RPBE": [-8.7, -4.9, -2.2], "range": [1.8, 1.5, 1.3], "range_without_RPBE": [1.8, 1.5, 1.3]}}, "backward": {"rev-vdW-DF2_zero_point_change_to_the_top_eV": -0.14, "rev-vdW-DF2_prefactor_over_the_top_at_300_°C_per_s": "8.5e+10", "log10_rate_constant_per_s": {"rev-vdW-DF2": [-9.6, -6.0, -3.5], "r²SCAN+rVV10": [-10.6, -6.9, -4.3], "optB88-vdW": [-9.3, -5.8, -3.3], "RPBE": [-12.6, -8.5, -5.7], "range": [3.3, 2.7, 2.4], "range_without_RPBE": [1.3, 1.1, 1.0]}}}, "in_rev-vdW-DF2": {"apart": {"Ti(CH3)Cl3*": "Ti to 3 Si and 4 Ti; Cl to 1 Ti (×3)", "H*": "H to 3 Ti", "TiCl3*": "Ti to 3 Si and 4 Ti; Cl to 1 Ti (×3)", "CH4*": "no bond to the slab"}, "along_the_path": {"before": {"eV_against_the_top_on_the_structures_mesh": -0.41, "parting_Ti1–C2_Å": 2.11, "forming_C2–H9_Å": 2.67, "bonded": "Ti to 1 Si and 2 Ti; Cl to 1 Ti (×3); H to 2 Ti"}, "top": {"eV_against_the_top_on_the_structures_mesh": 0.0, "parting_Ti1–C2_Å": 2.2, "forming_C2–H9_Å": 1.68, "bonded": "Ti to 1 Si and 2 Ti; Cl to 1 Ti (×3)"}, "after": {"eV_against_the_top_on_the_structures_mesh": -1.45, "parting_Ti1–C2_Å": 5.1, "forming_C2–H9_Å": 1.11, "bonded": "Ti to 1 Si and 3 Ti; Cl to 1 Ti (×3)"}}, "at_the_top": {"bonds_to_the_slab_Å": {"Ti1–Si(s)": [2.42], "Ti1–Ti(s)": [3.07, 3.12], "Cl6–Ti(s)": [2.41], "Cl7–Ti(s)": [2.38], "Cl8–Ti(s)": [2.45]}, "own_bonds_Å": {"Ti1–C2": 2.2, "C2–H3": 1.1, "C2–H4": 1.12, "C2–H5": 1.1, "Ti1–Cl6": 2.5, "Ti1–Cl7": 2.41, "Ti1–Cl8": 2.38, "Ti1–H9": 1.87}, "bader_charge_e": -0.95, "bader_charges_e": {"Ti1": 1.51, "C2": -0.32, "H3": 0.02, "H4": -0.01, "H5": 0.01, "Cl6": -0.66, "Cl7": -0.65, "Cl8": -0.65, "H9": -0.21}, "work_function_eV": {"clean": 4.54, "with_it": 4.61}, "d_band_centre_of_the_bonded_atoms_when_clean_eV": 0.95, "moment_of_the_cell_μB": {"clean": 2.07, "with_it": 1.48}, "largest_move_of_a_slab_atom_Å": 0.43, "wavenumbers_cm-1": "964i 56 67 78 112 148 165 183 191 209 226 234 250 282 298 322 414 541 699 857 1117 1198 1361 1395 2811 2991 3052", "structure_Å": "Ti1 0.00 0.00 1.94; C2 0.05 -2.03 2.80; H3 -0.83 -2.68 2.90; H4 0.21 -1.52 3.78; H5 0.95 -2.62 2.57; Cl6 0.21 2.44 2.45; Cl7 2.39 -0.05 2.30; Cl8 -2.32 -0.15 2.48; H9 -0.42 -1.68 1.23; Ti(s) 2.38 0.02 -0.08; Ti(s) -2.32 -0.82 0.12; Si(s) -0.11 0.49 -0.42; Ti(s) 0.62 2.84 0.11"}}, "doubts": ["Some of these results are doubtful; see the notes after them."], "notes_on_the_results": {"doubts": ["Ti(CH3)Cl3* has no spin in r²SCAN+rVV10, which would make the slab a stronger magnet. Its energy includes rev-vdW-DF2's change with spin less the clean slab's, of -0.03 eV.", "Ti(CH3)Cl3* had the program's warning on its electronic state: unconfirmed state.", "H* has no spin in r²SCAN+rVV10, which would make the slab a stronger magnet. Its energy includes rev-vdW-DF2's change with spin less the clean slab's, of -0.03 eV.", "H* had the program's warning on its electronic state: changed order, unconfirmed state.", "TiCl3* has no spin in r²SCAN+rVV10, which would make the slab a stronger magnet. Its energy includes rev-vdW-DF2's change with spin less the clean slab's, of -0.03 eV.", "TiCl3* had the program's warning on its electronic state: changed order, unconfirmed state.", "CH4* has no spin in r²SCAN+rVV10, which would make the slab a stronger magnet. Its energy includes rev-vdW-DF2's change with spin less the clean slab's, of -0.01 eV.", "CH4* had the program's warning on its electronic state: unconfirmed state.", "The top has no spin in r²SCAN+rVV10, which would make the slab a stronger magnet. Its energy includes rev-vdW-DF2's change with spin less the clean slab's, of -0.01 eV.", "The top had the program's warning on its electronic state: unconfirmed state."]}, "run_times": ["a search for a fragment's poses with the learned potential PET-MAD (98 atoms): 937 s on 16 vCPUs (Intel Xeon).", "a search for a step's saddles with the learned potential PET-MAD (99 atoms): 2,492 s on 16 vCPUs (Intel Xeon).", "rev-vdW-DF2 search for a saddle and its ends in our DFT code, with the learned potential PET-MAD choosing the steps (99 atoms): 7,635 s on 16 vCPUs (Intel Xeon).", "rev-vdW-DF2 relaxation of a slab in our DFT code (90 atoms): 360 s on 16 vCPUs (AMD EPYC).", "rev-vdW-DF2 single point on a slab in our DFT code, with a search for lower electronic states, 5 runs (90 to 99 atoms): 101 to 3,225 s each on 16 vCPUs (AMD EPYC).", "r²SCAN+rVV10 single point on a slab in our DFT code, with a search for lower electronic states, 2 runs (90 to 99 atoms): 168 to 238 s each on 16 vCPUs (AMD EPYC).", "optB88-vdW single point on a slab in our DFT code, with a search for lower electronic states, 2 runs (90 to 99 atoms): 2,312 to 2,820 s each on 16 vCPUs (Intel Xeon).", "RPBE single point on a slab in our DFT code, with a search for lower electronic states, 2 runs (90 to 99 atoms): 973 to 1,319 s each on 16 vCPUs (AMD EPYC).", "searches for saddles and their ends with a learned potential, and not DFT (99 atoms): 15 s on one shared H100.", "rev-vdW-DF2 force constants of an adsorbate by finite differences in our DFT code, 2 runs (99 atoms): 1,504 to 1,663 s each on 16 vCPUs (Intel Xeon)."]}